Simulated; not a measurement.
{"formula": "LiSrPdF6", "space_group": "C2", "property": "refractive index and optical absorption", "method": {"name": "r²SCAN by independent particles, moved to HSE06's gap, without excitons, local fields, phonons or spin–orbit coupling", "program": "dft", "known_error": "We have no test on magnets, and in our tests on 54 other crystals with direct gaps over 1.2 eV, it missed the refractive index measured below the gap by 3% on average."}, "notes": ["The onsets share the error of HSE06's gap. In our one test on a magnet of a 4d or 5d metal HSE06's gap was about 2 eV wider than the measured one, and in 44 magnetic insulators of 3d metals it missed by 0.7 eV on average.", "Coordinates of k are in the reciprocal axes of the conventional cell.", "The remaining notes are on the crystal's structure and ground state.", "r²SCAN can choose the wrong magnetic order, or give one to a crystal that really has none."], "caution": "Some of these results are doubtful; see the notes after them.", "structure": {"cell": {"a": 5.14, "b": 9.368, "c": 5.284, "beta": 91.48}, "sites": [["Li", "2a", 0, 0, 0], ["Sr", "2b", 0, 0.65, 0.5], ["Pd", "2a", 0, 0.3226, 0], ["F", "4c", 0.1398, 0.1538, 0.7849], ["F", "4c", 0.1855, 0.4742, 0.783], ["F", "4c", 0.1871, 0.8313, 0.7917]], "relaxed_in": "r²SCAN", "starting_structure": "a calculated one from the Alexandria database"}, "values": {"refractive_index_at_long_wavelengths": 1.58, "electronic_permittivity": 2.48, "refractive_index_at_589_nm": 1.61, "refractive_index_at_589_nm_by_polarisation": {"at 23° from c": 1.58, "along b": 1.6, "at 24° from a": 1.64}, "birefringence_at_long_wavelengths": 0.054, "birefringence_at_589_nm": 0.058, "abbe_number": null, "onset_of_direct_absorption_at_1_per_μm_eV": 2.67, "onset_above_band_gap_eV": 0.05, "onset_of_direct_absorption_at_10_per_μm_eV": 5.76, "direct_absorption_at_589_nm_per_μm": 0, "efficiency_of_an_ideal_solar_cell_0.5_μm_thick_by_direct_absorption_percent": 3.4}, "ground_state": {"method": "r²SCAN", "program": "dft", "energy_above_hull_meV_per_atom": 40, "magnetic_order": "ferromagnetic", "kind_of_order_is_decided_in_this_method": false}, "notes_on_the_results": {"notes": ["Every transition is moved up by 1.72 eV, which makes the least direct gap 2.65 eV, as in HSE06. The band gap in HSE06 is 2.62 eV, and without phonons nothing is absorbed between the two.", "The transition across r²SCAN's least direct gap, at a point near k = (0.39, 0, 0.44), is forbidden or nearly so: its Kane energy 2|p|²/m is under 0.01 eV. No transition at that point up to 3.0 eV higher has a mean Kane energy of 1 eV.", "The polarisations' onsets lie close together: their spread, from where one reaches 1 per μm to where all do, is 0.04 eV.", "Up to 10 eV, the mean ε₂, smoothed by 0.1 eV, has 5 peaks, of which the lowest in energy and the most prominent are 0.13 at 4.7 eV, 3.3 at 7.0 eV, 3.2 at 7.6 eV and 2.3 at 8.0 eV.", "The mean index rises by 0.0472 from 656 to 486 nm, for an Abbe number of 12.9, which doesn't count, since the crystal absorbs at or near those wavelengths.", "Sunlight (AM1.5G) offers 4.8 mA/cm² above the band gap of 2.62 eV, of which a film 500 nm thick on a mirror, with no reflection at its front, absorbs 1.6. With only the radiative loss of a perfect absorber with that gap, a film's efficiency would be 3.4%. That is as uncertain as the absorption near the edge.", "The shift exceeds the gap that it corrects, so the strength of the absorption near the edge is uncertain. Where that absorption is strong, the index is uncertain too, even at long wavelengths. In a magnet one shift for all transitions is crude, and those within an ion's own shell, which colour many such crystals, are missing.", "The remaining notes are on the crystal's structure and ground state.", "The crystal's relaxation began in space group P312 with 9 atoms in the primitive cell, and didn't keep that symmetry.", "The magnetic order is undecided, since the lowest states are too close to rank with confidence.", "Without a U, the gap in r²SCAN of a compound with moments on an open d shell can be several times too narrow."]}, "run_times": {"this_property": ["HSE06 single point with band energies (9 atoms, 4×4×4 k-mesh, bands at 2 k-points, spin-polarised): 22 s on 16 vCPUs (Intel Xeon).", "r²SCAN single point with independent-particle optics (9 atoms, 300 k-points, 75 bands, k·p interpolation between the k-points, spin-polarised): 45 s on 16 vCPUs (Intel Xeon).", "r²SCAN single point with independent-particle optics (9 atoms, 300 k-points, 1 k-point for the optics, 23 empty bands, spin-polarised): 41 s on 16 vCPUs (Intel Xeon).", "Together these used 29 vCPU-minutes."]}}